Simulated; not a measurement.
{"formula": "K2MnCrCl6", "space_group": "I4/m", "property": "Bader charges", "method": {"name": "r²SCAN+U+rVV10 (U = 1.7 eV on Mn and 1 eV on Cr), with Bader's analysis of the density", "program": "our DFT code", "known_error": "In our tests on over 100 crystals, our DFT code's and VASP's mean charges of an element differed by 0.01 e in the median, and by about 0.3 e at most, in perchlorates, where our DFT code's match a calculation with all the electrons."}, "notes": ["A Bader charge is not an oxidation state: in a salt it's usually smaller, and in an alloy it also counts how the atoms share the space.", "Our own script averages the atoms' charges, and gives any maximum of the density on a bond between two like atoms of a non-metal or metalloid to those atoms.", "The remaining notes are on the crystal's structure and ground state.", "In our tests on five chlorides and bromides, the gap in r²SCAN with a U was up to 1.5 eV too narrow.", "r²SCAN+U+rVV10 can choose the wrong magnetic order, or give one to a crystal that really has none."], "values": {"mean_charges_e": {"K": 0.88, "Mn": 1.47, "Cr": 1.39, "Cl": -0.77}, "mean_basin_volumes_Å3": {"K": 21.4, "Mn": 11.1, "Cr": 11.6, "Cl": 29.6}}, "structure": {"cell": {"a": 6.779, "c": 10.567}, "sites": [["K", "4d", 0, 0.5, 0.25], ["Mn", "2a", 0, 0, 0], ["Cr", "2b", 0, 0, 0.5], ["Cl", "4e", 0, 0, 0.2355], ["Cl", "8h", 0.1956, 0.3198, 0]], "relaxed_in": "r²SCAN+U+rVV10 (U = 1.7 eV on Mn and 1 eV on Cr)", "starting_structure": "a calculated one from the Alexandria database"}, "ground_state": {"method": "r²SCAN+U+rVV10", "program": "our DFT code", "energy_above_hull_meV_per_atom": 19, "magnetic_order": "antiferromagnetic"}, "run_times": {"this_property": ["Our DFT code, r²SCAN+U+rVV10 single point with Bader charges (20 atoms, 100 k-points, spin-polarised): 21 s on 16 vCPUs (Intel Xeon)."]}}